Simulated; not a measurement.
{"formula": "SrCeV2O8", "space_group": "I-4m2", "property": "refractive index and optical absorption", "method": {"name": "r²SCAN by independent particles, moved to HSE06's gap, without excitons, local fields, phonons or spin–orbit coupling", "program": "dft", "known_error": "In our tests on 54 crystals with direct gaps over 1.2 eV, it missed the refractive index measured below the gap by 3% on average, while Abbe numbers were about a quarter too high, and absorption near the edge was often only half the measured."}, "notes": ["r²SCAN misplaces the f levels of Ce, so the transitions from or to them are unreliable.", "The onsets share the error of HSE06's gap. In our three tests on gaps that end in an empty f level, HSE06 without spin–orbit coupling lay 0 to 1.1 eV above the measured optical gap.", "The remaining notes are on the crystal's structure and ground state.", "The gap in r²SCAN is typically 20 to 30% too narrow, by our tests."], "caution": "Some of these results are doubtful; see the notes after them.", "structure": {"cell": {"a": 7.351, "c": 6.404}, "sites": [["Sr", "2a", 0, 0, 0], ["Ce", "2c", 0, 0.5, 0.25], ["V", "2b", 0, 0, 0.5], ["V", "2d", 0, 0.5, 0.75], ["O", "8i", 0.1873, 0, 0.6594], ["O", "8i", 0.328, 0, 0.0711]], "relaxed_in": "r²SCAN", "starting_structure": "a calculated one, made by putting other elements into a structure from the Materials Project or the Crystallography Open Database and relaxing it with the learned potential PET-OMat"}, "values": {"refractive_index_at_long_wavelengths": 2.14, "electronic_permittivity": 4.56, "refractive_index_at_589_nm": 2.26, "refractive_index_at_589_nm_by_polarisation": {"across c": 2.18, "along c": 2.41}, "birefringence_at_long_wavelengths": 0.202, "birefringence_at_589_nm": 0.229, "abbe_number": 9.5, "onset_of_direct_absorption_at_1_per_μm_eV": 3.08, "onset_above_band_gap_eV": 0.02, "onset_of_direct_absorption_at_10_per_μm_eV": 3.16, "direct_absorption_at_589_nm_per_μm": 0, "efficiency_of_an_ideal_solar_cell_0.5_μm_thick_by_direct_absorption_percent": 3.6}, "ground_state": {"method": "r²SCAN", "program": "dft", "energy_above_hull_meV_per_atom": 0, "magnetic_order": "none"}, "notes_on_the_results": {"notes": ["Every transition is moved up by 1.24 eV, which makes the least direct gap 3.08 eV, as in HSE06. That is also its band gap, to within 0.02 eV.", "The transition across r²SCAN's least direct gap, at Γ, is weak: its Kane energy 2|p|²/m is 0.14 eV, as a mean over polarisations (0.22 across c and 0.00 along c). That is summed over the 2 transitions within about 0.03 eV of the lowest. The first transition at that point whose mean Kane energy is 1 eV or more lies 2.11 eV higher. But absorption is strong just above that gap, so the transition across the least direct gap doesn't describe the edge.", "Up to 10 eV, the mean ε₂, smoothed by 0.1 eV, has peaks of 3.9 at 3.4 eV, 5.3 at 5.8 eV, 5.1 at 8.1 eV and 5.3 at 9.0 eV.", "Sunlight (AM1.5G) offers 1.5 mA/cm² above the band gap of 3.07 eV, of which a film 500 nm thick on a mirror, with no reflection at its front, absorbs 1.4. With only the radiative loss of a perfect absorber with that gap, a film's efficiency would be 3.6%.", "Spin–orbit coupling, which is left out, narrows the least direct gap by 0.15 eV, and may move the onsets by as much."]}, "run_times": {"this_property": ["HSE06 single point with band energies (12 atoms, 45 k-points, bands at 6 k-points): 5.8 min on 16 vCPUs (Intel Xeon).", "r²SCAN single point with independent-particle optics (12 atoms, 5×5×5 k-mesh, 113 bands, k·p interpolation between the k-points): 54 s on 4 vCPUs (Intel Xeon).", "r²SCAN single point with independent-particle optics (12 atoms, 5×5×5 k-mesh, 1 k-point for the optics, 45 empty bands): 25 s on 4 vCPUs (Intel Xeon).", "Together these used 99 vCPU-minutes."]}}